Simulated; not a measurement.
{"formula": "ScHfRuRh", "space_group": "P4mm", "property": "Mössbauer parameters", "of": {"nucleus": "99Ru"}, "method": {"name": "r²SCAN", "program": "dft", "known_error": "In our tests its isomer shifts missed 11 measured ones by 0.06 mm/s on average, of a range of 1.9."}, "notes": ["The parameters are for atoms at rest. Velocities are for the γ ray of 89.4 keV. The coupling is eQVzz, for the excited level's tabulated quadrupole moment Q of +231 mb (Stone, IAEA, INDC(NDS)-0833, 2021).", "The isomer shift is against Ru metal, from the density at the nucleus by a straight line that is fitted to the measured shifts of 11 sites. Four of those are complex ions, which we calculated in salts of our own choice. We haven't compared this nucleus's calculated couplings with measured ones.", "Spin–orbit coupling is left out, which can move the gradients at and beside Hf. In our tests it moved some heavy elements' by next to nothing, and Bi's in Bi₂Se₃ by over half."], "structure": {"cell": {"a": 3.231, "c": 6.426}, "sites": [["Sc", "1a", 0, 0, 0], ["Hf", "1a", 0, 0, 0.4923], ["Ru", "1b", 0.5, 0.5, 0.2525], ["Rh", "1b", 0.5, 0.5, 0.7432]], "relaxed_in": "r²SCAN", "starting_structure": "a calculated one from the Alexandria database"}, "values": {"sites": {"Ru": {"isomer_shift_mm_per_s": -0.09, "quadrupole_coupling_mm_per_s": 0.18, "Vzz_1e21_V_per_m2": 2.3, "asymmetry": 0, "Vzz_axis": "along c"}}}, "ground_state": {"method": "r²SCAN", "program": "dft", "energy_above_hull_meV_per_atom": 33, "magnetic_order": "none"}, "notes_on_the_results": {"notes": ["By Löwdin's projections, Ru's d orbitals hold 7.48 electrons, and dxy + dx²−y² − (dxz + dyz)/2 − dz² is −0.03, with z along the axis of Vzz. These counts move charge from anions to cations, so they compare only between sites with like neighbours, and to about 0.03 electron. A positive imbalance makes Vzz more positive, but uneven p orbitals, which aren't counted, often outweigh it."]}, "run_times": {"this_property": ["r²SCAN single point with electric field gradients (4 atoms, 15,000 k-points): 29 s on 16 vCPUs (AMD EPYC).", "r²SCAN single point with electric field gradients (4 atoms, 5,776 k-points): 42 s on 4 vCPUs (AMD EPYC).", "r²SCAN single point (4 atoms, 3,150 k-points): 35 s on 4 vCPUs (AMD EPYC).", "Together these used 13 vCPU-minutes."]}}